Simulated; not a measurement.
{"formula": "MgHf3Ru4", "space_group": "P4/mmm", "property": "electric field gradients and quadrupole couplings", "method": {"name": "r²SCAN", "program": "dft", "known_error": "In our tests on 74 crystals, 83 quadrupole couplings of various elements lay typically 10% from the measured ones, and within 25% four times in five, though small ones can be far off."}, "notes": ["The gradients are for atoms at rest. Vzz is the tensor's principal value of largest size. A coupling is the size of eQVzz/h, for the isotope's tabulated quadrupole moment Q (Stone, IAEA, INDC(NDS)-0833, 2021). A site's number counts its element's sites in the structure's order.", "Spin–orbit coupling is left out, which can move the gradients at and beside Hf. In our tests it moved some heavy elements' by next to nothing, and Bi's in Bi₂Se₃ by over half."], "values": {"sites": {"Mg": {"Vzz_1e21_V_per_m2": -0.13, "asymmetry": 0.0, "Vzz_axis": "along c (towards a neighbouring Hf)", "isotope": "25Mg", "quadrupole_coupling_size_MHz": 0.622, "highest_NQR_line_MHz": 0.187}, "Hf1": {"Vzz_1e21_V_per_m2": null}, "Hf2": {"Vzz_1e21_V_per_m2": 1.11, "asymmetry": 0.0, "isotope": "177Hf", "quadrupole_coupling_size_MHz": 90.7, "highest_NQR_line_MHz": 19.4}, "Ru1": {"Vzz_1e21_V_per_m2": null}, "Ru2": {"Vzz_1e21_V_per_m2": 0.69, "asymmetry": 0.0, "isotope": "101Ru", "quadrupole_coupling_size_MHz": 7.71, "highest_NQR_line_MHz": 2.31}}}, "structure": {"cell": {"a": 3.216, "c": 12.689}, "sites": [["Mg", "1a", 0, 0, 0], ["Hf", "1b", 0, 0, 0.5], ["Hf", "2g", 0, 0, 0.2418], ["Ru", "2h", 0.5, 0.5, 0.1258], ["Ru", "2h", 0.5, 0.5, 0.3747]], "relaxed_in": "r²SCAN", "starting_structure": "a calculated one from the Alexandria database"}, "ground_state": {"method": "r²SCAN", "program": "dft", "energy_above_hull_meV_per_atom": 36, "magnetic_order": "none"}, "notes_on_the_results": {"notes": ["In 10²¹ V/m², Vzz comes out as +0.04 (asymmetry 0.00) at Hf1 and under 0.005 in size at Ru1. That isn't given as a value, since it changes much with the k-points.", "At Hf2 and Ru2, a coarser mesh of k-points may change the gradient by up to a quarter, or by 0.04 × 10²¹ V/m² where it is small."]}, "run_times": {"this_property": ["r²SCAN single point with electric field gradients (8 atoms, 3,240 k-points): 23 s on 16 vCPUs (AMD EPYC).", "r²SCAN single point with electric field gradients (8 atoms, 1,452 k-points): 40 s on 4 vCPUs (AMD EPYC).", "Together these used 8.8 vCPU-minutes."]}}